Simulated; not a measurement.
{"formula": "TaNb2C2", "space_group": "Immm", "property": "optical response and colour of a metal", "method": {"name": "r²SCAN", "program": "dft", "known_error": "In our tests on 21 metals, its reflectance near 633 nm missed the measured one by 4 percentage points in the median, but by 19 to 28 in copper, TiN and AuAl₂, and in an earlier test by 38 in VN."}, "notes": ["The spectrum is that of independent particles, without local fields or spin–orbit coupling. The free electrons' damping isn't calculated, but taken as 0.1 eV. The transitions between bands are smeared by 0.1 eV, and their lifetimes, which would smooth peaks and dips, are left out.", "A reflectance is a flat surface's at normal incidence, and the colour is that of its mirror reflection in daylight. They and ε are means over polarisations. The film is free-standing and has that mean ε, and the sunlight is AM1.5G. The sphere is far smaller than the wavelength, and a value for a range is a mean over photon energy.", "The lowest plasmon is taken as the first energy at which ε₁ rises through zero with an ε₂ under 2, or under 5 if that zero is sharp. The strongest peak of energy loss can lie far higher. Over 8 eV ε₁ often grazes zero, so the plasmon can be many eV wide, and another zero could have counted. Its energy hasn't been tested against measurement."], "values": {"unscreened_plasma_energy_of_free_electrons_eV": 4.56, "least_unscreened_plasma_energy_over_polarisations_eV": 3.18, "polarisation_of_plasmon_and_onset": "along a", "lowest_plasmon_eV": 23.02, "interband_onset_eV": null, "reflectance_percent": {"450 nm": 50, "550 nm": 51, "633 nm": 52, "650 nm": 52}, "permittivity_at_633_nm": {"ε1": 5.8, "ε2": 22}, "interband_ε2": {"0.5 eV": 31, "0.75 eV": 27, "1 eV": 23, "1.25 eV": 23, "1.5 eV": 24, "2 eV": 22, "3 eV": 15, "5 eV": 11}, "colour_CIELAB": {"L*": 77, "a*": 1, "b*": 2, "C*": 2}, "sunlight_absorbed_by_an_opaque_piece_percent": 45, "daylight_through_a_10_nm_film_percent": 22, "width_of_hyperbolic_range_eV": 0.0, "absorption_of_a_small_sphere_in_water_um2_per_um3": {"400 to 700 nm": 12, "700 to 1350 nm": 4.9}, "mean_interband_ε2_from_800_to_2500_nm": 25}, "structure": {"cell": {"a": 3.106, "b": 4.499, "c": 9.339}, "sites": [["Ta", "2a", 0, 0, 0], ["Nb", "4i", 0, 0, 0.3243], ["C", "4j", 0.5, 0, 0.1662]], "relaxed_in": "r²SCAN", "starting_structure": "a calculated one from the Alexandria database"}, "ground_state": {"method": "r²SCAN", "program": "dft", "energy_above_hull_meV_per_atom": 42, "magnetic_order": "none"}, "notes_on_the_results": {"notes": ["The free electrons' plasma energy is 4.56 eV (6.3 along a, 3.2 along b and 3.5 along c). The plasmon is given for light polarised along a, where the crystal conducts best. That polarisation's ε₁ first rises through zero at 1.66 eV, but with an ε₂ of 18 that is too damped to count as a plasmon. The lowest zero that is sharp, or has little loss, is the plasmon at 23.02 eV.", "For light polarised along a, the ε₂ of the transitions between bands is already over 1 at 0.3 eV, the lowest energy that is looked at, so no onset is given. A clear window, in which it stays under 1 just above the plasmon, is looked for only where the plasmon lies under 5 eV.", "At 633 nm, depending on the polarisation, it reflects 49% along a, 52% along b and 55% along c, a contrast of 7 points by the unrounded values.", "The absorption of a small sphere of it in water has no strong, clear peak between 0.5 and 5 eV, but rises to 45 μm² per μm³ by 5 eV. The sphere's plasmon needs ε₁ near −3.5 and a small ε₂.", "From 4.51 eV to 5.93 eV, ε₁ is negative for one polarisation and positive for another, and that is the widest of several such stretches. But to count as hyperbolic it has to be larger in size than ε₂ in both, and no such range is 0.05 eV wide. Within that stretch it comes nearest at 5.16 eV, where ε is −0.63 + 9.9i along a, 1.4 + 12i along b and −1.6 + 10i along c."]}, "run_times": {"this_property": ["r²SCAN single point with independent-particle optics (5 atoms, 960 k-points, 37 empty bands, k·p interpolation between the k-points): 6.7 min on 4 vCPUs (AMD EPYC)."]}}